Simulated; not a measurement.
{"formula": "KPrS2", "space_group": "R-3m", "property": "surface energy and band edges", "of": {"face": "(1 0 -1 4)", "termination": "S, with KPr at 0.15 Å beneath it as cut"}, "method": {"name": "r²SCAN+rVV10 on a slab, with HSE06 for the band edges that are marked so", "program": "our DFT code", "known_error": "In our tests on ten faces, ionisation energies were on average 0.4 eV off in HSE06 and 0.8 in r²SCAN, and up to 1.1 and 1.7 too low (MgO), and seven faces' affinities 0.3 and 0.4 eV off on average, and up to 0.9 and 1.2; the surface energy is untested."}, "notes": ["The band edges are the crystal's own, and leave out the face's states in the gap.", "The cut breaks 5.4 K–S (3.21 Å) and 5.4 Pr–S (2.88 Å) bonds per nm², for the two new faces together.", "The band edges leave out the 4f levels of Pr, which may really lie in the gap and set the ionisation energy or the affinity.", "The slab is bare and stoichiometric. A learned potential (PET-OMat) chose its cut and starting positions, from which r²SCAN+rVV10 relaxed it, with its middle held. A reconstruction may have been missed.", "The remaining notes are on the crystal's structure and ground state.", "Pr is calculated as trivalent, with its 4f electrons held in the core, so their moment and levels are left out. Its PAW file is pslibrary's, regenerated with an added f projector that was set by agreement with VASP.", "The gap in r²SCAN+rVV10 is usually too narrow, but the 4f levels that are left out, above all Pr's and Tb's, can really lie inside a wide gap, and make the real one narrower still."], "caution": "The crystal's structure or ground state is in some doubt; see the notes after the results.", "values": {"surface_energy_J_per_m2": 0.53, "ionisation_energy_eV": 5.13, "electron_affinity_eV": 2.61, "ionisation_energy_hse06_eV": 5.46, "electron_affinity_hse06_eV": 2.34, "gap_at_face_eV": 2.35, "filled_surface_states_above_valence_top_eV": 0.17, "tensile_surface_stress_averaged_over_directions_N_per_m": 0.5, "outer_atoms_move_out_from_slab_middle_A": {"S": -0.02}}, "structure": {"cell": {"a": 4.206, "c": 21.872}, "sites": [["K", "3a", 0, 0, 0], ["Pr", "3b", 0, 0, 0.5], ["S", "6c", 0, 0, 0.2375]], "relaxed_in": "r²SCAN+rVV10", "starting_structure": "a measured one from the Crystallography Open Database", "slab": {"atoms": 28, "thickness_A": 21.2, "surface_cell": {"a": 4.21, "b": 8.76, "gamma": 90.0}}}, "ground_state": {"method": "r²SCAN+rVV10", "program": "our DFT code", "energy_above_hull_meV_per_atom": 0, "magnetic_order_without_4f_moments": "none"}, "notes_on_the_results": {"notes": ["The remaining notes are on the crystal's structure and ground state.", "Learned potentials relaxed some other structures of this formula and put them higher, and DFT didn't calculate them, so one may still be lower."]}, "run_times": {"this_property": ["The learned potential PET-OMat, first guess at the structure, which DFT may not use (4 atoms): 8 s on 4 vCPUs (AMD EPYC).", "The learned potential PET-OMat, screening and relaxations of candidate slabs, 3 runs (at most 128 atoms): from 32 s (1 face) to 2.4 min (13 faces) on 16 vCPUs, summing to 3.5 min.", "Our DFT code, r²SCAN+rVV10 relaxation in a fixed cell, 6 runs (cell with vacuum): from 11 s (20 atoms, 8 k-points, 4 steps) to 28 s (32 atoms, 6 k-points, 5 steps) on 16 vCPUs (AMD EPYC), summing to 1.9 min.", "Our DFT code, r²SCAN+rVV10 single point, 7 runs: from 8 s (4 atoms, 120 k-points) to 25 s (20 atoms, 15 k-points, cell with vacuum) on 4 vCPUs (AMD EPYC), summing to 1.7 min.", "Our DFT code, r²SCAN+rVV10 single point, 5 runs (cell with vacuum): from 10 s (32 atoms, 4 k-points) to 22 s (48 atoms, 9 k-points) on 16 vCPUs (AMD EPYC), summing to 71 s.", "Our DFT code, r²SCAN+rVV10 single point with band energies, 3 runs (cell with vacuum): from 16 s (24 atoms, 15 k-points, bands at 26 k-points) to 47 s (48 atoms, 9 k-points, bands at 20 k-points) on 16 vCPUs (AMD EPYC), summing to 93 s.", "Our DFT code, r²SCAN+rVV10 single point with band energies, 2 runs (4 atoms, bands at 1 k-point): 5 s (108 k-points) and 6 s (64 k-points) on 4 vCPUs (AMD EPYC).", "Our DFT code, HSE06 single point, 4 runs: from 14 s (4 atoms, 108 k-points) to 9.3 min (32 atoms, 4 k-points, cell with vacuum) on 16 vCPUs (AMD EPYC), summing to 13 min.", "Together these used 5.9 vCPU-hours.", "These runs were for 3 cuts of its faces together."]}}